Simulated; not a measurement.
{"formula": "CdIn2O4", "space_group": "Fd-3m", "property": "the gap in a hybrid whose exact exchange follows the crystal's screening at every distance", "method": {"name": "a range-separated dielectric-dependent hybrid, starting from the crystal as relaxed in r²SCAN", "program": "dft", "run_in": "DD-RSH-CAM with spin–orbit coupling", "in_general": "DD-RSH-CAM (Chen et al., 2018, Phys. Rev. Materials 2, 073803) has full exact exchange at short range, and at long range a share 1/ε∞, by r²SCAN. Elements beyond Ni bring spin–orbit coupling, except beside some lanthanides. Zero-point motion is omitted. On 37 semiconductors without O or Cu, at measured cells, its mean error was 0.16 eV, and plain HSE06's 0.22. Many oxides' gaps are 0.5 to 1 eV too wide. The DFT code gives the permittivity, the screening and the levels. Our own scripts fit the range, and find the band edges, taking levels between the k-mesh's points from a like hybrid of shorter range.", "caveats": ["It is calculated as a normal spinel, with all the Cd on the tetrahedral sites. Real samples can be partly inverted."]}, "notes": ["The DFT code calculated the crystal as relaxed in r²SCAN, with no atom moved, and made its orbitals self-consistent in the dielectric-dependent hybrid DD-RSH-CAM. Here its share of exact exchange falls from 100% at short range to 22.9% at long range, and the rest is PBE's. The share is half way down when two electrons are 0.35 Å apart.", "The share at long range is the inverse of the electronic permittivity, which by perturbation theory in r²SCAN is 4.38."], "values": {"band_gap_by_DD-RSH-CAM_in_eV": 3.61, "excess_of_the_least_direct_gap_over_the_band_gap_by_DD-RSH-CAM_in_eV": 0.09, "electronic_permittivity_by_r²SCAN": 4.38, "inverse_range_of_the_screening_in_Å⁻¹": 1.37}, "structure": {"origin_choice": 2, "cell": {"a": 9.201}, "sites": [["Cd", "8a", 0.125, 0.125, 0.125], ["In", "16d", 0.5, 0.5, 0.5], ["O", "32e", 0.2631, 0.2631, 0.2631]], "relaxed_in": "r²SCAN", "starting_structure": "a measured one from the Crystallography Open Database"}, "notes_on_the_results": {"notes": ["The inverse range, μ = 1.37 Å⁻¹, is fitted to the screening, as calculated at 868 wavevectors in the random-phase approximation on r²SCAN's bands.", "Band gap in DD-RSH-CAM, with spin–orbit coupling: 3.61 eV, indirect, from L to Γ. The least direct gap is 3.70 eV, at Γ. Without the coupling the band gap is 3.62 eV."]}, "run_times": {"this_calculation": ["r²SCAN DFPT permittivity and Born charges with their ground state (14 atoms, 4×4×4 k-mesh, further k-points of its own for the field's response): 53 s on 4 vCPUs (Intel Xeon Platinum 8259CL).", "RPA@r²SCAN dielectric matrix at one q-point with its ground state (14 atoms, 4 k-points, 812 empty bands, 150 eV screening cutoff): 15 s on 16 vCPUs (Intel Xeon).", "DD-RSH-CAM single point (14 atoms, 4×4×4 k-mesh): 14 s on 16 vCPUs (AMD EPYC).", "r²SCAN+SOC single point with band energies (14 atoms, 3×3×3 k-mesh, with a search for the band edges over many further k-points): 5 s on 16 vCPUs (AMD EPYC).", "DD-RSH-CAM+SOC single point (14 atoms, 4×4×4 k-mesh): 3.2 min on 16 vCPUs (AMD EPYC).", "Together these used 63 vCPU-minutes."]}}